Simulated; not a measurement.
{"formula": "Co3PdAl4", "space_group": "P4/mmm", "property": "optical response and colour of a metal", "method": {"name": "r²SCAN", "program": "dft", "known_error": "In our tests on 21 metals, its reflectance near 633 nm missed the measured one by 4 percentage points in the median, but by 19 to 28 in copper, TiN and AuAl₂, and in an earlier test by 38 in VN."}, "notes": ["The spectrum is that of independent particles, without local fields or spin–orbit coupling. The free electrons' damping isn't calculated, but taken as 0.1 eV. The transitions between bands are smeared by 0.1 eV, and their lifetimes, which would smooth peaks and dips, are left out.", "A reflectance is a flat surface's at normal incidence, and the colour is that of its mirror reflection in daylight. They and ε are means over polarisations. The film is free-standing and has that mean ε, and the sunlight is AM1.5G. The sphere is far smaller than the wavelength, and a value for a range is a mean over photon energy.", "These are the figures of the magnetic order that is given, and can change much with that order. The plasma energy and colour can be far off if the moments are false. Its magnetic order, with its orbitals, has less symmetry than the structure, and so adds to any difference between polarisations. Domains, or warmth, would average that part out.", "The lowest plasmon is taken as the first energy at which ε₁ rises through zero with an ε₂ under 2, or under 5 if that zero is sharp. The strongest peak of energy loss can lie far higher. Over 8 eV ε₁ often grazes zero, so the plasmon can be many eV wide, and another zero could have counted. Its energy hasn't been tested against measurement.", "The remaining notes are on the crystal's structure and ground state.", "r²SCAN puts the magnetic metals Cr, Fe and Co too low in energy beside many of their compounds, so one that has been made can seem unstable, most of all where that element is among its competing phases.", "r²SCAN can give a metal moments that are too large, or that the real one lacks, and can choose the wrong order."], "caution": "The crystal's structure or ground state is in some doubt; see the notes after the results.", "values": {"unscreened_plasma_energy_of_free_electrons_eV": 4.21, "polarisation_of_plasmon_and_onset": "across c", "lowest_plasmon_eV": 19.22, "interband_onset_eV": null, "reflectance_percent": {"450 nm": 37, "550 nm": 44, "633 nm": 45, "650 nm": 46}, "permittivity_at_633_nm": {"ε1": 0.81, "ε2": 13}, "interband_ε2": {"0.5 eV": 59, "0.75 eV": 28, "1 eV": 20, "1.25 eV": 17, "1.5 eV": 14, "2 eV": 13, "3 eV": 9.1, "5 eV": 8.1}, "colour_CIELAB": {"L*": 72, "a*": 0, "b*": 8, "C*": 8}, "sunlight_absorbed_by_an_opaque_piece_percent": 46, "daylight_through_a_10_nm_film_percent": 36, "width_of_hyperbolic_range_eV": null, "absorption_of_a_small_sphere_in_water_um2_per_um3": {"400 to 700 nm": 20, "700 to 1350 nm": 8.3}, "mean_interband_ε2_from_800_to_2500_nm": 25}, "structure": {"cell": {"a": 2.878, "c": 11.741}, "sites": [["Co", "1a", 0, 0, 0], ["Co", "2g", 0, 0, 0.2423], ["Pd", "1b", 0, 0, 0.5], ["Al", "2h", 0.5, 0.5, 0.1196], ["Al", "2h", 0.5, 0.5, 0.3577]], "relaxed_in": "r²SCAN", "starting_structure": "a calculated one from the Alexandria database"}, "ground_state": {"method": "r²SCAN", "program": "dft", "energy_above_hull_meV_per_atom": 21, "magnetic_order": "antiferromagnetic"}, "notes_on_the_results": {"notes": ["The free electrons' plasma energy is 4.21 eV (4.4 across c and 3.9 along c). The plasmon is given for light polarised across c, where the crystal conducts best. That polarisation's ε₁ first rises through zero at 1.88 eV, but with an ε₂ of 13 that is too damped to count as a plasmon. The lowest zero that is sharp, or has little loss, is the plasmon at 19.22 eV.", "For light polarised across c, the ε₂ of the transitions between bands is already over 1 at 0.3 eV, the lowest energy that is looked at, so no onset is given. A clear window, in which it stays under 1 just above the plasmon, is looked for only where the plasmon lies under 5 eV.", "At 633 nm, by axis, ε is 0.05 + 13i across c and 2.3 + 13i along c. Depending on the polarisation, it reflects 46% across c and 43% along c, a contrast of 3 points.", "The absorption of a small sphere of it in water has no strong, clear peak between 0.5 and 5 eV, but rises to 41 μm² per μm³ by 5 eV. The sphere's plasmon needs ε₁ near −3.5 and a small ε₂.", "From 1.55 eV to 2.41 eV, ε₁ is negative for one polarisation and positive for another. But to count as hyperbolic it has to be larger in size than ε₂ in both, and no such range is 0.05 eV wide. Within that stretch it comes nearest at 1.88 eV, where ε is 0.00 + 13i across c and 1.4 + 12i along c.", "The order of its spins splits polarisations that the structure makes alike, so its contrast between polarisations and any hyperbolic range may owe something to that order, and aren't given as values.", "The remaining notes are on the crystal's structure and ground state.", "In its magnetic order, a distortion strains the crystal by up to 1.3%, which is averaged out in the structure that is given."]}, "run_times": {"this_property": ["r²SCAN single point with independent-particle optics (16 atoms, 512 k-points, 256-point k-mesh for the optics, 188 bands, k·p interpolation between the k-points, spin-polarised): 3.9 min on 16 vCPUs (AMD EPYC)."]}}